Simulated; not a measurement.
{"series": "CH3CCHC(CH2)O*, on the clean faces of conductors", "what_changes": "the face", "about": "These values are gathered from the members' own records, and the series may have further members that aren't given here. A pair of members is compared in the methods that have both. The methods disagree on it if two put it in opposite orders, each by more than any stated margin, and it's otherwise too close to tell if one is within that margin. Signs are counted likewise. A percentage is null where the mean size is within the margin. Agreement between methods doesn't show that they're right.", "quantities": [{"quantity": "the energy of 5 CH4(g) + H2O(g) → CH3CCHC(CH2)O* + 8 H2(g), in eV", "methods_and_checks": ["Plane-wave PAW DFT. rev-vdW-DF2 made the structures and vibrations, from starts that learned potentials proposed, and r²SCAN+rVV10, optB88-vdW and RPBE are single points on those structures. optB88-vdW is close kin to rev-vdW-DF2, so their agreement shows little, and RPBE has no dispersion, so it binds large fragments too weakly. A star marks what is adsorbed. Each fragment is alone in its cell on a clean face, where a film that grows is crowded and rough. Energies are electronic, with no zero-point energy unless they say so. Against 9 binding energies of H, O and small molecules on Ru, Rh and Ir, derived from measurements, the mean absolute error was 0.33 eV (29% of the mean size) in rev-vdW-DF2, 0.49 (43%) in r²SCAN+rVV10, 0.33 (29%) in optB88-vdW and 0.29 (25%) in RPBE. In rev-vdW-DF2, all of them were too strong. RPBE's error is mostly that of NH₃ and two alkanes, which it binds too weakly or not at all. In rev-vdW-DF2, 7 differences between them of over 0.2 eV (0.61 on average) were 25% off, and 100% had the right sign. So rev-vdW-DF2 missed our pass mark (0.2 eV and 25%, with differences under 50% off and 85% right in sign). Trends between faces are barely tested. No measured case had a halogen, a precursor or a large ligand, or was on Mo or a compound."], "members": [{"member": "CoAl(110)", "rev-vdW-DF2": 4.36, "r²SCAN+rVV10": 4.73, "optB88-vdW": 4.35, "RPBE": 6.55}, {"member": "CoSi(100)", "rev-vdW-DF2": 4.42, "r²SCAN+rVV10": 5.01, "optB88-vdW": 4.36, "RPBE": 6.5}, {"member": "Mo(110)", "rev-vdW-DF2": 2.43, "r²SCAN+rVV10": 2.8, "optB88-vdW": 2.5, "RPBE": 4.77}, {"member": "Mo(321)", "rev-vdW-DF2": 2.59, "r²SCAN+rVV10": 2.92, "optB88-vdW": 2.68, "RPBE": 4.82}, {"member": "NiAl(100)", "rev-vdW-DF2": 2.89, "r²SCAN+rVV10": 3.43, "optB88-vdW": 2.68, "RPBE": 4.84}, {"member": "NiSi(010)", "rev-vdW-DF2": 3.49, "r²SCAN+rVV10": 3.72, "optB88-vdW": 3.44, "RPBE": 5.49}, {"member": "NiSi(111)", "rev-vdW-DF2": 4.04, "r²SCAN+rVV10": 4.46, "optB88-vdW": 3.96, "RPBE": 6.09}, {"member": "NiSi₂(111)", "rev-vdW-DF2": 4.4, "r²SCAN+rVV10": 4.8, "optB88-vdW": 4.28, "RPBE": 6.21}, {"member": "Ni₂Al₃(10-11)", "rev-vdW-DF2": 3.26, "r²SCAN+rVV10": 3.78, "optB88-vdW": 3.12, "RPBE": 5.15}, {"member": "ScSi(010)", "rev-vdW-DF2": 3.7, "r²SCAN+rVV10": 4.32, "optB88-vdW": 3.42, "RPBE": 5.48}, {"member": "η₂-CuAl(001)", "rev-vdW-DF2": 3.87, "r²SCAN+rVV10": 4.49, "optB88-vdW": 3.59, "RPBE": 5.53}, {"member": "θ-CuAl₂(001)", "rev-vdW-DF2": 3.58, "r²SCAN+rVV10": 4.22, "optB88-vdW": 3.36, "RPBE": 5.37}, {"member": "θ-CuAl₂(101)", "rev-vdW-DF2": 4.47, "r²SCAN+rVV10": 5.05, "optB88-vdW": 4.31, "RPBE": 6.39}], "agreement": {"margin": 0.05, "all methods but RPBE": {"on_each_member's_sign": {"agree": 13, "disagree": 0}, "on_each_pair's_order": {"agree": 67, "disagree": 3, "too_close_to_tell": 8}}, "all methods": {"on_each_member's_sign": {"agree": 13, "disagree": 0}, "on_each_pair's_order": {"agree": 64, "disagree": 4, "too_close_to_tell": 10}}, "r²SCAN+rVV10 against rev-vdW-DF2": {"on_each_member's_sign": {"agree": 13, "disagree": 0}, "on_each_pair's_order": {"agree": 73, "disagree": 1, "too_close_to_tell": 4}, "mean_difference": 0.479, "mean_absolute_difference_as_percent_of_the_mean_size": 13.1, "mean_absolute_difference_in_changes_between_members_as_percent_of_their_mean_size": 18.8}, "optB88-vdW against rev-vdW-DF2": {"on_each_member's_sign": {"agree": 13, "disagree": 0}, "on_each_pair's_order": {"agree": 69, "disagree": 1, "too_close_to_tell": 8}, "mean_difference": -0.112, "mean_absolute_difference_as_percent_of_the_mean_size": 3.7, "mean_absolute_difference_in_changes_between_members_as_percent_of_their_mean_size": 17.3}, "RPBE against rev-vdW-DF2": {"on_each_member's_sign": {"agree": 13, "disagree": 0}, "on_each_pair's_order": {"agree": 67, "disagree": 2, "too_close_to_tell": 9}, "mean_difference": 1.98, "mean_absolute_difference_as_percent_of_the_mean_size": 54.1, "mean_absolute_difference_in_changes_between_members_as_percent_of_their_mean_size": 28.5}}}]}